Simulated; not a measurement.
{"formula": "Ba2TmNbO6", "space_group": "Fm-3m", "property": "point defect", "of": {"defect": "Fe on Nb's site"}, "method": {"name": "r²SCAN supercell at one k-point, searched from several starting structures in PBEsol, corrected for its size, and set against HSE06's band edges", "program": "VASP 6.6.1, with our DFT code for the band edges and the permittivity, and pydefect 0.10.1 for the correction", "known_error": "Twenty-nine levels of Ti to Cu, nearly all in tetrahedral semiconductors, were 0.2 eV from measured ones on average, but both in gaps of over 3.5 eV were 0.8 too high; formation energies were 0.5 eV off for Schottky and Frenkel pairs, nearly all in halides, and a like calculation of neutral oxygen vacancies was 0.8 eV off."}, "notes": ["Only the nearest neighbours are listed, so longer bonds may be left out.", "The remaining notes are on the crystal's structure and ground state.", "Tm is calculated as trivalent, with its 4f electrons held in the core, so their moment and levels are left out. Its PAW file is pslibrary's, regenerated with an added f projector that was set by agreement with VASP.", "Tm's empty 4f level may really lie below the conduction band, and narrow the gap.", "The gap in r²SCAN is usually too narrow, unless a real 4f level lies inside it."], "caution": "Some of these results are doubtful; see the notes after them.", "values": {"stable_charges": null, "transition_levels": null}, "structure": {"cell": {"a": 8.396}, "sites": [["Ba", "8c", 0.25, 0.25, 0.25], ["Tm", "4a", 0, 0, 0], ["Nb", "4b", 0.5, 0.5, 0.5], ["O", "24e", 0.2622, 0, 0]], "relaxed_in": "r²SCAN", "starting_structure": "a calculated one from the Materials Project"}, "ground_state": {"method": "r²SCAN", "program": "our DFT code", "energy_above_hull_meV_per_atom": 0, "magnetic_order_without_4f_moments": "none"}, "notes_on_the_results": {"notes": ["Charges from +3 to −3 were calculated, in a supercell of 60 atoms whose images lie 10.3 Å apart. There, at one mean-value k-point, away from Γ, VASP relaxed 33 defect structures with PBEsol, and then, with r²SCAN, the best at each charge that the defect held. A relaxation stops, often at its first step in the second functional, once it is predicted to gain under 4 meV more in the first or 8 meV in the second, and that gain is counted. One that runs out of steps may have up to 50 meV left. The size correction (after Kumagai and Oba) uses a static permittivity of 45.", "The band edges are HSE06's, by our DFT code, 4.5 eV apart. Aligned by the mean electrostatic potential, HSE06's valence-band top lies 0.72 eV below r²SCAN's, and its conduction-band bottom 0.32 eV above r²SCAN's, whose gap is 3.46 eV with the supercell's settings. The 4f electrons of Tm are held in the core, so any band edge, level or trapping that they would bring is left out. Unless it is said below, a deep level stays put while those edges move, so its depth changes by that edge's shift.", "The defect's levels aren't settled, since at a charge of −3 a run didn't finish or didn't settle.", "The study goes on without counting those runs of the defect, so none of the numbers below is settled. As the Fermi level rises through the gap, the defect's charge goes from +1 to 0, then −1, then −2. (+1/0) lies 0.75 eV above the valence-band top and 3.75 eV below the conduction-band bottom. (0/−1) lies 2.20 eV above the valence-band top and 2.30 eV below the conduction-band bottom. (−1/−2) lies 2.32 eV above the valence-band top and 2.18 eV below the conduction-band bottom.", "At a charge of −2, with five unpaired electrons and 83% of the atoms' spin on one Fe, it has 6 O at 2.04 Å, where Nb had 6 O at 2.00 Å. At a charge of −1, with four unpaired electrons and 87% of the atoms' spin on one Fe, it has 6 O at 1.92 to 2.08 Å, where Nb had 6 O at 2.00 Å. At a charge of 0, with three unpaired electrons and 89% of the atoms' spin on one Fe, it has 6 O at 1.90 Å, where Nb had 6 O at 2.00 Å. At a charge of +1, with four unpaired electrons and 66% of the atoms' spin on one Fe, it has 6 O at 1.89 Å, where Nb had 6 O at 2.00 Å.", "Formation energy, not settled: −0.40 eV with the Fermi level in mid-gap (−1.09 eV at the valence-band top and −4.82 eV at the conduction-band bottom), under the conditions of growth that favour the defect most, with chemical potentials, counted from the elements at 0 K, of −3.34 eV for Fe and −10.11 eV for Nb, in equilibrium with O₂ gas at 1000 K and 1 bar, solid Tm₂O₃ from the Materials Project and solid Ba₂FeO₄ from the Materials Project. Where the energy is below zero, the defect would form until it had moved the Fermi level.", "At a charge of 0 the defect can capture an electron from the conduction-band bottom, which frees 2.30 eV. Its luminescence isn't settled, since its levels aren't, so these numbers are only for information. The atoms then move, by 2.2 amu^½ Å in mass-weighted distance, and give 1.02 eV to phonons, so the emission peaks at 1.28 eV. Of that relaxation, 0.37 eV is the correction for the cell's size, mostly for the ions' polarisation beyond it. The motion and its forces are only those within the cell. By the forces that set off that motion, the phonons' mean energy is 73 meV, and so the Huang–Rhys factor is 14. That makes the band 0.64 eV wide at half its height in the cold, and 0.68 eV at 300 K. The two states' parabolas cross 0.40 eV up, which is the classical barrier to capture without light. Any error in HSE06's gap passes into these energies.", "At a charge of −3 at least one starting structure didn't settle, or rearranged the whole cell, and is left out. Where Fe has a partly filled d or f shell, its levels are less sure, since r²SCAN misplaces such a shell. The spin isn't settled, since with two unpaired electrons the charge of −1 lies only about 0.08 eV higher than with four. At a charge of +3 a state with four unpaired electrons lay lowest in PBEsol, but had some of its charge in a band. So the one that was kept, with no unpaired electrons, may be an excited state, and that charge more stable than it seems.", "Another form of this crystal is 1 meV per atom lower, so this one may be unstable to a distortion that this supercell can't hold."]}, "run_times": {"this_property": ["Our DFT code, r²SCAN single point (10 atoms, 4×4×4 k-mesh): 6 s on 4 vCPUs (AMD EPYC).", "Our DFT code, HSE06 single point (10 atoms, 4×4×4 k-mesh): 11 s on 16 vCPUs (AMD EPYC).", "Our DFT code, r²SCAN single point with band energies (10 atoms, 5×5×5 k-mesh, bands at 4 k-points): 5 s on 4 vCPUs (AMD EPYC).", "Our DFT code, r²SCAN DFPT Γ-point phonons, permittivity and Born charges with their ground state (10 atoms, 4×4×4 k-mesh, 4×4×4 k-mesh for the field's response in a reduced basis, 8×8×8 k-mesh for the sum of the electric susceptibility): 3.4 min on 4 vCPUs (AMD EPYC).", "pydefect, finite-size charge corrections, 39 runs: 2 to 3 s each on 4 vCPUs, summing to 89 s.", "Its runs, timed or not, include those on the perfect crystal, and any on an element, but not those behind its hull of competing phases."]}}